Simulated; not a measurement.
{"formula": "BaAuZn2Al", "space_group": "Imm2", "property": "Bader charges", "method": {"name": "r²SCAN, with Bader's analysis of the density", "program": "our DFT code", "known_error": "In our tests on over 100 crystals, our DFT code's and VASP's mean charges of an element differed by 0.01 e in the median, and by about 0.3 e at most, in perchlorates, where our DFT code's match a calculation with all the electrons."}, "notes": ["Sites are numbered by element in the order of the structure's list, and are given only where an element's atoms differ by 0.05 e or more.", "A Bader charge is not an oxidation state: in a salt it's usually smaller, and in an alloy it also counts how the atoms share the space.", "Our own script averages the atoms' charges, and gives any maximum of the density on a bond between two like atoms of a non-metal or metalloid to those atoms.", "Electrons between the atoms, as in an electride, count as an atom's unless the density has a maximum there.", "The values leave out spin–orbit coupling."], "values": {"mean_charges_e": {"Ba": 1.27, "Au": -1.63, "Zn": -0.29, "Al": 0.94}, "charges_of_unlike_sites_e": {"Zn1": -0.62, "Zn2": 0.04}, "mean_basin_volumes_Å3": {"Ba": 26.1, "Au": 31.5, "Zn": 20.0, "Al": 14.7}}, "structure": {"cell": {"a": 4.474, "b": 4.524, "c": 11.099}, "sites": [["Ba", "2a", 0, 0, 0], ["Au", "2a", 0, 0, 0.3729], ["Zn", "2a", 0, 0, 0.6265], ["Zn", "2b", 0, 0.5, 0.2441], ["Al", "2b", 0, 0.5, 0.7505]], "relaxed_in": "r²SCAN", "starting_structure": "a calculated one from the Alexandria database"}, "ground_state": {"method": "r²SCAN", "program": "our DFT code", "energy_above_hull_meV_per_atom": 77, "magnetic_order": "none"}, "run_times": {"this_property": ["Our DFT code, r²SCAN single point with Bader charges (5 atoms, 864 k-points): 50 s on 4 vCPUs (Intel Xeon)."]}}